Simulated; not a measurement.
{"formula": "Rb2SnW3O12", "space_group": "C2", "property": "electric field gradients and quadrupole couplings", "method": {"name": "r²SCAN", "program": "dft", "known_error": "In our tests on 74 crystals, 83 quadrupole couplings of various elements lay typically 10% from the measured ones, and within 25% four times in five, though small ones can be far off."}, "notes": ["The gradients are for atoms at rest. Vzz is the tensor's principal value of largest size. A coupling is the size of eQVzz/h, for the isotope's tabulated quadrupole moment Q (Stone, IAEA, INDC(NDS)-0833, 2021). A site's number counts its element's sites in the structure's order.", "Spin–orbit coupling is left out, which can move the gradients at and beside Sn and W. In our tests it moved some heavy elements' by next to nothing, and Bi's in Bi₂Se₃ by over half.", "We haven't compared a gradient at W1 and W2 with measurement, so the known error doesn't cover it.", "The remaining notes are on the crystal's structure and ground state.", "In a wide-gap oxide of Ti, V, Nb, Ta, Mo or W, the gap in r²SCAN is typically 0 to 15% below the measured edge of absorption, by our tests."], "caution": "Some of these results are doubtful; see the notes after them.", "values": {"sites": {"Rb": {"Vzz_1e21_V_per_m2": -1.77, "asymmetry": 0.66, "Vzz_axis": "at 23° to its shortest bond (to O)", "isotope": "87Rb", "quadrupole_coupling_size_MHz": 5.7, "highest_NQR_line_MHz": 3.05}, "Sn": {"Vzz_1e21_V_per_m2": -1.42, "asymmetry": 0.72}, "W1": {"Vzz_1e21_V_per_m2": -32.0, "asymmetry": 0.43}, "W2": {"Vzz_1e21_V_per_m2": -37.1, "asymmetry": 0.22}, "O1": {"Vzz_1e21_V_per_m2": 5.89, "asymmetry": 0.52, "isotope": "17O", "quadrupole_coupling_size_MHz": 3.64, "highest_NQR_line_MHz": 1.04}, "O2": {"Vzz_1e21_V_per_m2": 2.76, "asymmetry": 1.0, "isotope": "17O", "quadrupole_coupling_size_MHz": 1.71, "highest_NQR_line_MHz": 0.452}, "O3": {"Vzz_1e21_V_per_m2": 3.37, "asymmetry": 0.83, "isotope": "17O", "quadrupole_coupling_size_MHz": 2.09, "highest_NQR_line_MHz": 0.568}, "O4": {"Vzz_1e21_V_per_m2": 4.25, "asymmetry": 0.53, "isotope": "17O", "quadrupole_coupling_size_MHz": 2.63, "highest_NQR_line_MHz": 0.753}, "O5": {"Vzz_1e21_V_per_m2": 6.92, "asymmetry": 0.16, "isotope": "17O", "quadrupole_coupling_size_MHz": 4.29, "highest_NQR_line_MHz": 1.28}, "O6": {"Vzz_1e21_V_per_m2": 3.37, "asymmetry": 0.82, "isotope": "17O", "quadrupole_coupling_size_MHz": 2.08, "highest_NQR_line_MHz": 0.568}}}, "structure": {"cell": {"a": 12.47, "b": 7.462, "c": 7.269, "beta": 124.11}, "sites": [["Rb", "4c", 0.1359, 0, 0.382], ["Sn", "2a", 0, 0.4358, 0], ["W", "2b", 0, 0.4799, 0.5], ["W", "4c", 0.2484, 0.2257, 0.9803], ["O", "4c", 0.0671, 0.4354, 0.3297], ["O", "4c", 0.1231, 0.6362, 0.6906], ["O", "4c", 0.1273, 0.2683, 0.6896], ["O", "4c", 0.1306, 0.6317, 0.0653], ["O", "4c", 0.1324, 0.2407, 0.0671], ["O", "4c", 0.1876, 0.948, 0.9395]], "relaxed_in": "r²SCAN", "starting_structure": "a guess, made by putting other elements into another crystal's structure, and relaxing or resizing it with learned potentials"}, "ground_state": {"method": "r²SCAN", "program": "dft", "energy_above_hull_meV_per_atom": 0, "magnetic_order": "none"}, "notes_on_the_results": {"notes": ["Where the asymmetry is near 1, Vzz's sign and axis say little."]}, "run_times": {"this_property": ["r²SCAN single point with electric field gradients (18 atoms, 5×5×5 k-mesh): 10 s on 16 vCPUs (AMD EPYC)."]}}